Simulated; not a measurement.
{"formula": "Ta4CN3", "space_group": "Pm-3m", "property": "electron–phonon coupling and superconductivity", "method": {"name": "An attempt at harmonic phonons and their coupling to the electrons by linear response in PBEsol, with spin–orbit coupling", "program": "dft", "known_error": "In our tests on 11 heavy superconductors it gave 0.4 to 3.4 times the measured transition temperatures, and typically 0.8 times."}, "notes": ["The second relaxation has no spin–orbit coupling.", "It's in PBEsol since the DFT code's linear response in r²SCAN doesn't take spin–orbit coupling."], "values": {"electron_phonon_coupling_lambda": null, "superconducting_temperature_K": null}, "structure": {"cell": {"a": 4.412}, "sites": [["Ta", "1a", 0, 0, 0], ["Ta", "3c", 0, 0.5, 0.5], ["C", "1b", 0.5, 0.5, 0.5], ["N", "3d", 0.5, 0, 0]], "relaxed_in": "r²SCAN", "starting_structure": "an ordered model of a disordered alloy, made by putting other elements into a structure from the Materials Project or the Crystallography Open Database and relaxing it with the learned potential PET-OMat"}, "ground_state": {"method": "r²SCAN", "program": "dft", "energy_above_hull_meV_per_atom": 284, "magnetic_order": "none"}, "notes_on_the_results": {"notes": ["No value is given. In PBEsol it has an imaginary harmonic phonon, of 20.9i meV at Γ. The crystal may distort, or be held by its atoms' own motion, or the functional may be wrong. Over the three modes of that frequency, N has 69% of the atoms' mean square displacement and Ta 29%. Of the mean square motion between N and its nearest neighbours (Ta), 3% is along the bonds and the rest across them. The run stops at the first phonon past about 2.5i meV, so any that it hadn't reached may be more strongly imaginary. For the linear response, the crystal was first relaxed again in PBEsol, where its volume is 1.4% smaller."]}, "run_times": {"this_property": ["PBEsol single point, 2 runs (8 atoms): 3 s (5×5×5 k-mesh) and 3 s (11×11×11 k-mesh) on 4 vCPUs (AMD EPYC).", "PBEsol relaxation (8 atoms, 500 k-points, 5 steps): 6 s on 4 vCPUs (AMD EPYC).", "PBEsol+SOC DFPT electron–phonon coupling with its ground state, Boltzmann resistivity and Eliashberg equations, stopped early after an imaginary phonon (8 atoms, 9×9×9 k-mesh, 3×3×3 q-mesh): 1.9 min on 60 vCPUs (Intel Xeon).", "Together these used 1.9 vCPU-hours."]}}